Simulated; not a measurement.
{"formula": "TlHF3", "space_group": "C2/c", "property": "electric field gradients and quadrupole couplings", "method": {"name": "r²SCAN", "program": "dft", "known_error": "In our tests on 74 crystals, 83 quadrupole couplings of various elements lay typically 10% from the measured ones, and within 25% four times in five, though small ones can be far off."}, "notes": ["The gradients are for atoms at rest. Vzz is the tensor's principal value of largest size. A coupling is the size of eQVzz/h, for the isotope's tabulated quadrupole moment Q (Stone, IAEA, INDC(NDS)-0833, 2021). A site's number counts its element's sites in the structure's order.", "Spin–orbit coupling is left out, which can move the gradients at and beside Tl. In our tests it moved some heavy elements' by next to nothing, and Bi's in Bi₂Se₃ by over half.", "We haven't compared a gradient at Tl1 and Tl2 with measurement, so the known error doesn't cover it.", "Our tests had no ²H.", "The remaining notes are on the crystal's structure and ground state.", "The gap of a halide in r²SCAN is typically 25 to 35% too narrow, by our tests."], "caution": "Some of these results are doubtful; see the notes after them.", "values": {"sites": {"Tl1": {"Vzz_1e21_V_per_m2": -9.86, "asymmetry": 0.95}, "Tl2": {"Vzz_1e21_V_per_m2": -17.6, "asymmetry": 0.1}, "H": {"Vzz_1e21_V_per_m2": 1.31, "asymmetry": 0.05, "Vzz_axis": "towards a neighbouring F", "isotope": "2H", "quadrupole_coupling_size_MHz": 0.091, "highest_NQR_line_MHz": 0.069}, "F1": {"Vzz_1e21_V_per_m2": -9.62, "asymmetry": 0.99}, "F2": {"Vzz_1e21_V_per_m2": 13.2, "asymmetry": 0.53}, "F3": {"Vzz_1e21_V_per_m2": -10.5, "asymmetry": 0.99}}}, "structure": {"cell": {"a": 9.312, "b": 10.395, "c": 5.688, "beta": 106.37}, "sites": [["Tl", "4e", 0, 0.0951, 0.25], ["Tl", "4e", 0, 0.6062, 0.25], ["H", "8f", 0.251, 0.2, 0.778], ["F", "8f", 0.1162, 0.2888, 0.0996], ["F", "8f", 0.1378, 0.202, 0.6766], ["F", "8f", 0.1413, 0.4592, 0.5279]], "relaxed_in": "r²SCAN", "starting_structure": "a calculated one from the Alexandria database"}, "ground_state": {"method": "r²SCAN", "program": "dft", "energy_above_hull_meV_per_atom": 47, "magnetic_order": "none"}, "notes_on_the_results": {"notes": ["Among the atoms of H, Vzz lies along 2 different directions.", "Where the asymmetry is near 1, Vzz's sign and axis say little."]}, "run_times": {"this_property": ["r²SCAN single point with electric field gradients (20 atoms, 168 k-points): 8 s on 16 vCPUs (Intel Xeon)."]}}